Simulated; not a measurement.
{"material": "amorphous SiO₂/largely crystalline HfO₂ with an oxide layer of 50% Dy and 50% La, at 3.6×10¹⁴ cations/cm²", "family": "thinner and thicker dipole layers between amorphous silica and largely crystalline hafnia", "design": {"dopant": "La", "codopant": "Dy", "share": 50, "cations": 4}, "added_cations_1e14_per_cm2": {"Dy": 1.81, "La": 1.81}, "method": "Learned potentials made this structure. NEP89 quenched the two films, and PET-MAD relaxed them, and then, with every mass set to 25 u, melted the middle of the stack at 5000 K, held it at 3200 K for 4.5 ps, cooled it to 1400 K in 9 ps and then to 100 K, and relaxed it. r²SCAN in our DFT code at 500 eV (PAW, Γ point, dipole correction) then relaxed it for up to 12 steps, towards 0.12 eV/Å. Atoms tagged 0 stayed where the potentials put them, and those tagged 2 moved as one body. The undoped stacks' and crystalline oxides' values were calculated beforehand in our DFT code, with the same PAW files. A threshold shift is the vacuum step of a blank, which is the same stack with a layer of HfO₂, less this stack's. The learned potential is poor for open 4f shells, so it melted Y in place of Dy, and only the DFT relaxation tells the two apart. There Dy is trivalent, with its 4f electrons held in the core, so their levels are left out of the gap. The blank's layer has as many cations as this one. What HSE06 adds to the blank is taken from a blank with eight. No cell was tested for whether bonds still join the silica to the hafnia.", "check_against_measurements": "At this dose the method failed its check. With La, Al and Y, mean shifts from the blank were 0.165 V off, where predicting no shift gives 0.166, though the three came out in the measured order. From the stack with no layer, which wasn't the check's zero, they were 0.05 V off. The measured values were interpolated or scaled from other doses, and the other elements and quantities are unchecked at this one. Measured with Dy alone, in other stacks: about −0.25 V from a 1 nm cap, of which an unknown share reached the interface (Van Elshocht et al., Journal of Vacuum Science and Technology B 27, 209, 2009). Measured with La alone, in other stacks: −55 mV for each 10¹⁴/cm² (Suarez-Segovia et al., IEEE Electron Device Letters), and −0.35 V from a cap of unknown dose (Sato et al., VLSI Symposium 2008).", "limits": "There is no silicon channel, gate metal or fixed charge, and the layer was put at the interface by hand. The potentials have no explicit long-range electrostatics. PET-MAD's energies favour large dipoles more than r²SCAN's do, so it probably exaggerates differences between layers. The slab's free faces can set its gap. The melt's height is fixed by an assumed volume for each oxide, which the added thickness mostly repeats.", "note": "This is one small glass. Its step scatters from glass to glass by 0.6 to 1.2 V, depending on the layer, so only the mean of many is a prediction. A state's shares are as our DFT code divides it among the atoms, and another division would give other shares.", "caution": "Some of these results are doubtful; see the notes after them.", "zero_of_the_shifts": "The blank only adds HfO₂ to HfO₂, which should shift nothing, yet its vacuum step lies 0.21 ± 0.05 V from that of the stack with no layer, for an unknown cause. So the zero of these shifts is unsure by about that much, and those from the blank were mostly more negative than the measured ones.", "threshold_shift_of_all_cells_V": {"mean": -0.312, "standard_error": 0.072, "cells": 128, "mean_from_the_stack_with_no_layer": -0.099}, "r2SCAN": {"vacuum_step_hafnia_less_silica_eV": -1.328, "slab_gap_eV": 3.294, "highest_filled_state_shares": {"Si": 0.0, "O": 0.94, "Hf": 0.06, "La": 0.0, "Dy": 0.0}, "lowest_empty_state_shares": {"Si": 0.0, "O": 0.39, "Hf": 0.49, "La": 0.0, "Dy": 0.12}, "threshold_shift_V": 0.147, "largest_force_left_eV_per_angstrom": 0.098, "dopants": {"Dy": {"effective_coordination_number": 5.44, "oxygen_bond_angstrom": 2.317, "share_of_its_oxygens_on_Si": 0.08, "share_of_its_oxygens_on_Hf": 0.92}, "La": {"effective_coordination_number": 5.9, "oxygen_bond_angstrom": 2.459, "share_of_its_oxygens_on_Si": 0.38, "share_of_its_oxygens_on_Hf": 0.69}}, "Si_O_Si_bridges": 47, "oxygens_on_one_Si": 3, "O_O_bonds": 0}, "structure_from_the_learned_potentials": {"cell_angstrom": [10.5, 10.5, 28.0], "elements": "Si O O O O O O O O O Si Si O Si O O O O O Si O O Si Si Si O O Si O O O O O Si Si Si Si O O O Si O Si O O Si O Si O O O O O O O Si Si O O Si O Si Si O O Si O O O O O Si Hf Hf O Hf Hf O O O Hf O Hf O O O O O O O O O O O Hf Hf O O O O O O O O O O O Hf O O O Hf O Hf Hf O Hf O O Hf O Hf Hf O O Hf O O Hf O O Hf Hf O Hf O O O Hf O Hf O O Hf O O La La Dy O O O Dy O", "tags": "0100100000001111101000011001101000111101010101101010101100100110000111101112121222122222222111221122211212211212121112121222111221112121111212211111111111", "positions_angstrom": [[1.001, 0.464, 6.344], [0.792, 9.084, 10.024], [0.733, 9.462, 5.717], [10.414, 1.648, 6.002], [2.87, 8.438, 11.685], [9.079, 9.995, 8.681], [3.467, 5.588, 7.556], [7.79, 6.24, 5.356], [2.524, 7.428, 5.73], [0.857, 7.606, 7.668], [3.625, 1.691, 6.807], [9.263, 5.832, 5.938], [0.471, 2.005, 12.828], [4.23, 9.302, 11.59], [8.262, 1.466, 12.618], [7.344, 3.996, 12.267], [7.319, 6.558, 11.796], [1.061, 4.887, 7.905], [0.539, 7.447, 12.127], [0.24, 6.236, 8.298], [2.949, 3.075, 7.294], [9.174, 3.035, 8.035], [0.988, 7.881, 6.066], [8.057, 5.146, 11.406], [3.179, 4.595, 11.365], [4.939, 6.402, 5.407], [7.831, 2.153, 5.977], [1.015, 1.054, 11.68], [0.234, 6.259, 9.896], [4.55, 7.909, 7.488], [4.826, 1.724, 10.294], [6.599, 3.22, 8.035], [0.977, 0.293, 7.949], [2.572, 4.368, 8.168], [7.184, 2.392, 11.887], [0.088, 10.338, 9.226], [0.406, 5.974, 11.479], [7.479, 8.948, 10.522], [10.41, 6.859, 5.346], [5.457, 8.325, 12.128], [3.802, 6.824, 6.522], [7.586, 2.378, 10.282], [9.294, 2.764, 6.412], [8.052, 4.82, 9.807], [5.089, 1.95, 6.14], [6.524, 7.738, 11.027], [2.955, 4.279, 9.759], [7.906, 3.385, 9.012], [2.515, 1.263, 11.162], [3.947, 0.714, 8.041], [0.836, 8.876, 15.245], [9.305, 6.053, 7.562], [0.04, 0.99, 10.367], [6.349, 5.993, 7.517], [4.238, 5.649, 11.899], [4.094, 1.697, 11.775], [7.565, 9.588, 9.011], [6.233, 4.165, 5.581], [1.645, 5.015, 11.892], [6.339, 5.727, 5.911], [6.504, 0.295, 8.786], [4.959, 0.508, 9.258], [1.277, 8.743, 11.537], [2.498, 0.951, 5.896], [7.126, 8.416, 7.992], [6.422, 2.822, 6.448], [9.533, 4.225, 5.686], [9.561, 5.255, 11.985], [5.722, 7.098, 9.793], [0.988, 10.054, 12.462], [4.551, 9.638, 10.043], [5.906, 7.376, 8.223], [1.292, 6.865, 18.919], [8.4, 2.507, 18.54], [3.283, 1.518, 14.644], [8.726, 7.106, 22.226], [4.221, 8.56, 17.17], [1.722, 8.36, 20.641], [3.968, 8.602, 15.113], [1.726, 0.385, 20.836], [3.475, 9.772, 21.125], [5.225, 8.36, 20.643], [6.745, 5.17, 17.308], [10.478, 5.956, 22.649], [3.475, 3.149, 22.596], [8.725, 5.633, 20.84], [10.475, 8.396, 22.598], [5.224, 3.109, 20.64], [6.971, 3.148, 22.595], [6.974, 8.398, 22.601], [3.476, 0.709, 22.65], [5.176, 6.504, 16.898], [10.481, 2.233, 18.523], [9.756, 3.325, 14.621], [3.475, 4.521, 21.125], [10.475, 9.77, 21.128], [8.425, 9.164, 15.69], [6.751, 1.334, 18.648], [10.476, 3.147, 22.594], [6.974, 0.708, 22.654], [1.726, 3.11, 20.64], [8.392, 6.287, 16.831], [0.158, 8.176, 17.982], [3.476, 5.958, 22.652], [2.78, 7.019, 17.667], [8.724, 8.36, 20.643], [5.227, 0.384, 20.836], [2.457, 10.04, 14.908], [6.102, 9.005, 17.569], [5.224, 5.635, 20.836], [2.633, 9.989, 16.818], [6.975, 9.771, 21.13], [5.693, 2.09, 12.567], [1.727, 7.105, 22.223], [4.682, 1.058, 18.523], [1.854, 4.086, 16.646], [9.828, 7.852, 16.05], [8.724, 0.384, 20.84], [5.214, 0.752, 16.622], [5.226, 1.856, 22.223], [7.119, 4.326, 19.048], [8.725, 1.856, 22.225], [5.225, 7.106, 22.226], [6.974, 5.959, 22.65], [7.494, 1.341, 15.248], [7.271, 10.417, 16.773], [8.926, 0.542, 17.688], [10.476, 0.708, 22.65], [1.726, 1.857, 22.223], [10.06, 6.307, 14.817], [6.824, 5.062, 14.967], [3.65, 5.093, 16.938], [6.974, 4.522, 21.125], [2.9, 1.882, 18.297], [10.476, 4.521, 21.124], [5.194, 3.766, 16.87], [8.233, 3.632, 16.889], [0.574, 1.005, 15.398], [8.777, 4.914, 15.292], [1.728, 5.635, 20.833], [9.336, 1.474, 14.303], [3.471, 8.399, 22.595], [8.724, 3.11, 20.641], [1.618, 3.384, 18.5], [3.627, 4.96, 14.88], [0.332, 5.098, 18.949], [1.797, 3.32, 14.364], [5.071, 6.4, 13.957], [5.376, 2.282, 15.096], [3.22, 4.655, 18.957], [3.47, 3.205, 12.223], [4.203, 0.127, 12.499], [0.614, 0.316, 17.422], [3.836, 9.802, 18.981]]}, "structure_after_r2SCAN": {"cell_angstrom": [10.5, 10.5, 28.0], "elements": "Si O O O O O O O O O Si Si O Si O O O O O Si O O Si Si Si O O Si O O O O O Si Si Si Si O O O Si O Si O O Si O Si O O O O O O O Si Si O O Si O Si Si O O Si O O O O O Si Hf Hf O Hf Hf O O O Hf O Hf O O O O O O O O O O O Hf Hf O O O O O O O O O O O Hf O O O Hf O Hf Hf O Hf O O Hf O Hf Hf O O Hf O O Hf O O Hf Hf O Hf O O O Hf O Hf O O Hf O O La La Dy O O O Dy O", "tags": "0100100000001111101000011001101000111101010101101010101100100110000111101112121222122222222111221122211212211212121112121222111221112121111212211111111111", "positions_angstrom": [[1.001, 0.464, 6.344], [0.804, 9.144, 10.017], [0.733, 9.462, 5.717], [10.414, 1.648, 6.002], [2.867, 8.512, 11.692], [9.079, 9.995, 8.681], [3.467, 5.588, 7.556], [7.79, 6.24, 5.356], [2.524, 7.428, 5.73], [0.857, 7.606, 7.668], [3.625, 1.691, 6.807], [9.263, 5.832, 5.938], [0.292, 2.119, 12.73], [4.215, 9.392, 11.576], [8.149, 1.409, 12.608], [7.396, 4.004, 12.274], [7.271, 6.569, 11.788], [1.061, 4.887, 7.905], [0.526, 7.548, 12.106], [0.24, 6.236, 8.298], [2.949, 3.075, 7.294], [9.174, 3.035, 8.035], [0.988, 7.881, 6.066], [8.04, 5.173, 11.386], [3.141, 4.702, 11.328], [4.939, 6.402, 5.407], [7.831, 2.153, 5.977], [0.941, 1.2, 11.62], [0.206, 6.315, 9.886], [4.55, 7.909, 7.488], [4.784, 1.784, 10.238], [6.599, 3.22, 8.035], [0.977, 0.293, 7.949], [2.572, 4.368, 8.168], [7.147, 2.411, 11.872], [0.074, 10.368, 9.216], [0.37, 6.077, 11.47], [7.494, 8.95, 10.52], [10.41, 6.859, 5.346], [5.456, 8.426, 12.106], [3.802, 6.824, 6.522], [7.581, 2.387, 10.277], [9.294, 2.764, 6.412], [8.046, 4.829, 9.796], [5.089, 1.95, 6.14], [6.506, 7.771, 11.024], [2.932, 4.314, 9.749], [7.906, 3.385, 9.012], [2.437, 1.468, 11.117], [3.947, 0.714, 8.041], [0.621, 9.07, 14.86], [9.305, 6.053, 7.562], [-0.013, 1.057, 10.305], [6.349, 5.993, 7.517], [4.15, 5.825, 11.8], [4.03, 1.818, 11.714], [7.565, 9.588, 9.011], [6.233, 4.165, 5.581], [1.603, 5.103, 11.875], [6.339, 5.727, 5.911], [6.504, 0.295, 8.786], [4.963, 0.538, 9.252], [1.282, 8.84, 11.532], [2.498, 0.951, 5.896], [7.126, 8.416, 7.992], [6.422, 2.822, 6.448], [9.533, 4.225, 5.686], [9.533, 5.347, 11.981], [5.711, 7.123, 9.793], [1.031, 10.197, 12.404], [4.54, 9.672, 10.028], [5.906, 7.376, 8.223], [0.97, 7.382, 18.628], [8.162, 2.924, 18.308], [3.062, 1.766, 14.394], [8.438, 7.617, 21.938], [3.978, 8.94, 16.908], [1.435, 8.872, 20.354], [3.718, 8.878, 14.884], [1.438, 0.897, 20.548], [3.187, 10.284, 20.837], [4.937, 8.872, 20.356], [6.535, 5.581, 17.031], [10.19, 6.468, 22.361], [3.187, 3.661, 22.309], [8.438, 6.145, 20.552], [10.187, 8.907, 22.31], [4.936, 3.621, 20.352], [6.683, 3.66, 22.308], [6.687, 8.91, 22.313], [3.189, 1.221, 22.362], [4.884, 6.828, 16.56], [10.201, 2.659, 18.433], [9.526, 3.477, 14.558], [3.188, 5.032, 20.837], [10.187, 10.282, 20.84], [8.393, 9.942, 15.27], [6.516, 1.675, 18.38], [10.188, 3.659, 22.306], [6.686, 1.22, 22.367], [1.438, 3.622, 20.352], [8.035, 6.77, 16.437], [-0.129, 8.652, 17.607], [3.188, 6.47, 22.364], [2.561, 7.395, 17.529], [8.436, 8.872, 20.356], [4.939, 0.896, 20.548], [2.194, 10.326, 14.654], [5.907, 9.357, 17.093], [4.936, 6.146, 20.549], [2.345, 10.216, 16.577], [6.687, 10.283, 20.842], [5.624, 2.21, 12.484], [1.439, 7.617, 21.936], [4.372, 1.665, 18.221], [1.539, 4.602, 16.409], [9.535, 8.302, 15.673], [8.436, 0.896, 20.553], [4.909, 1.229, 16.404], [4.938, 2.368, 21.936], [6.856, 4.795, 18.795], [8.437, 2.368, 21.937], [4.937, 7.618, 21.938], [6.686, 6.471, 22.362], [7.137, 1.876, 15.088], [6.962, 10.954, 16.548], [8.732, 1.102, 17.307], [10.188, 1.22, 22.363], [1.438, 2.369, 21.935], [9.757, 6.632, 14.566], [6.534, 5.196, 14.794], [3.42, 5.399, 16.757], [6.686, 5.033, 20.837], [2.432, 2.245, 17.886], [10.188, 5.033, 20.836], [4.929, 4.059, 16.873], [8.096, 4.117, 16.726], [0.477, 1.257, 15.273], [8.553, 5.159, 14.994], [1.44, 6.147, 20.546], [9.062, 1.538, 14.358], [3.183, 8.911, 22.307], [8.436, 3.622, 20.354], [1.27, 3.852, 18.232], [3.582, 4.923, 14.73], [0.044, 5.594, 18.675], [1.523, 3.494, 14.216], [4.82, 6.648, 13.865], [5.062, 2.844, 14.851], [2.963, 4.967, 18.717], [3.486, 3.351, 12.181], [4.126, 0.247, 12.422], [0.519, 0.762, 17.319], [3.638, 10.371, 18.68]]}, "notes_on_the_results": {"known_limit": "Where our DFT code holds a lanthanide's 4f shell in the core, it uses pslibrary's PAW files with an added f projector. That projector was set by agreement with VASP, so a repeat in VASP isn't wholly independent. "}, "run_times": ["melt and quench of 2 cells with the learned potential PET-MAD, 64 runs (154 atoms): 1,974 to 5,751 s each on 4 vCPUs (AMD EPYC, Intel Xeon).", "r²SCAN relaxation in our DFT code, 128 runs (154 atoms): 101 to 719 s each on 16 vCPUs (AMD EPYC, Intel Xeon).", "HSE06 single point in our DFT code, 4 runs (154 atoms): 476 to 935 s each on 16 vCPUs (AMD EPYC, Intel Xeon)."]}